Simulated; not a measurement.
{"formula": "TlLuTe2", "space_group": "R-3m", "property": "point defect", "of": {"defect": "interstitial Te"}, "method": {"name": "HSE06 supercell at one k-point, with the atoms held where r²SCAN+rVV10 left them after a search in PBEsol, and corrected for its size", "program": "VASP 6.6.1, with our DFT code for the band gap and the permittivities, our DFT code for the step to the valence-band top, and pydefect 0.10.1 for the correction", "known_error": "This sort of defect wasn't checked systematically, but donors' levels deeper than 0.1 eV were 0.3 eV from measured ones on average, and anion vacancies' 0.5 eV. Any check of this hybrid's levels against measurement, here or in the notes, used r²SCAN's step from the supercell's highest filled level to the valence-band top. None was repeated with the hybrid's own step, which is used here. That step is calculated in our DFT code, and is taken to be the same in VASP."}, "notes": ["Charges from +2 to −2 were calculated, in a supercell of 48 atoms whose images lie 12.1 Å apart. There, at one mean-value k-point, away from Γ, VASP relaxed 16 defect structures with PBEsol, and then, with r²SCAN+rVV10, the best at each charge that the defect held. A relaxation stops, often at its first step in the second functional, once it is predicted to gain under 4 meV more in the first or 8 meV in the second, and that gain is counted. One that runs out of steps may have up to 50 meV left. The size correction (after Kumagai and Oba) uses a static permittivity of 19 to 23 by axis.", "Only its likeliest places were calculated, so a lower one may have been missed. Only the nearest neighbours are listed, so longer bonds may be left out.", "The remaining notes are on the crystal's structure and ground state.", "Without spin–orbit coupling, a narrow gap in r²SCAN+rVV10 of a compound of Sb, Te, Hg or Tl can be too wide as well as too narrow.", "With spin–orbit coupling a gap in r²SCAN+rVV10 is usually too narrow, so it needn't be nearer the real one than the gap without."], "caution": "Some of these results are doubtful; see the notes after them.", "structure": {"cell": {"a": 4.336, "c": 24.289}, "sites": [["Tl", "3a", 0, 0, 0], ["Lu", "3b", 0, 0, 0.5], ["Te", "6c", 0, 0, 0.2369]], "relaxed_in": "r²SCAN+rVV10", "starting_structure": "a calculated one from the Materials Project"}, "values": {"host_band_gap_eV": 0.96, "stable_charges": [0, -2], "further_charges_may_be_stable": true, "transition_levels": [{"charges": "0/-2", "above_valence_band_eV": 0.67, "below_conduction_band_eV": 0.29}]}, "ground_state": {"method": "r²SCAN+rVV10", "program": "our DFT code", "energy_above_hull_meV_per_atom": 0, "magnetic_order": "none"}, "notes_on_the_results": {"notes": ["VASP then ran HSE06 on three of the defect's structures and on the perfect cell, with the atoms held. Those are the states that were stable in r²SCAN or might become so, and the hybrid hasn't tested any other charge. The valence-band top is the perfect cell's highest level, moved by HSE06's own step from its k-point to the true top, and the gap of 1.0 eV is HSE06's by our DFT code. These values leave out spin–orbit coupling, which narrows the ground state's gap by 0.14 eV. The step from the perfect cell's highest filled level to the valence-band top is 0.84 eV, by two HSE06 runs in our DFT code on r²SCAN+rVV10's structures: the perfect supercell at its one k-point, and the crystal's own cell on a k-mesh. Having only one k-point shifts that level, usually downwards through the exact exchange, and counting the step from it cancels that error.", "As the Fermi level rises through the gap, the defect's charge goes from 0 to −2. (0/−2) lies 0.67 eV above the valence-band top and 0.29 eV below the conduction-band bottom. It takes more than one electron at once, but there the charge −1 lies 0.04 eV higher, so near that a negative U isn't shown. No positive state was found to be stable in the gap.", "Counting from the valence-band top, the study from r²SCAN+rVV10's energies, in the same gap, has (0/−1) at 0.59 eV; (−1/−2) at 0.67 eV.", "At a charge of −2, it has 3 Tl at 3.00 Å, 1 Lu at 3.11 Å and 4 Te at 3.31 to 3.42 Å. At a charge of 0, it has 2 Te at 2.91 to 2.97 Å and 3 Tl at 3.02 to 3.42 Å, and 2 Tl atoms have moved 0.8 to 0.9 Å away from it.", "That near the conduction-band bottom, and at so high a charge, (0/−2) may not lie in the gap at all, given the error of the correction for the cell's size. Not every starting structure settled in the search for a distortion that traps a hole at a charge of −2, so a lower state at a charge of −1 may have been missed."]}, "run_times": {"this_property": ["Our DFT code, r²SCAN single point, 2 runs (4 atoms): 6 s (81 k-points) and 7 s (338 k-points) on 4 vCPUs.", "Our DFT code, r²SCAN single point with band energies, 2 runs (4 atoms, 196 k-points): 7 s (bands at 14 k-points) and 10 s (bands at 99 k-points) on 4 vCPUs.", "Our DFT code, HSE06 single point with band energies (4 atoms, 108 k-points, bands at 3 k-points): 43 s on 16 vCPUs (Intel Xeon).", "Our DFT code, r²SCAN single point with band energies (4 atoms, 196 k-points, bands at 4 k-points): 11 s on 4 vCPUs (Intel Xeon).", "Our DFT code, r²SCAN DFPT Γ-point phonons, permittivity and Born charges with their ground state (4 atoms, 108 k-points, 256-point k-mesh for the density and further k-points of its own for the field's response): 3.2 min on 4 vCPUs (Intel Xeon).", "pydefect, finite-size charge corrections, 17 runs: 2 to 3 s each on 4 vCPUs (AMD EPYC), summing to 43 s.", "Our DFT code, HSE06 single point of the perfect supercell for the step to the valence-band top (48 atoms, 1 k-point): 16 s on 16 vCPUs (Intel Xeon).", "Our DFT code, HSE06 single point with band edges for the step to the valence-band top (4 atoms, 147 k-points): 7 s on 16 vCPUs (Intel Xeon).", "Its runs, timed or not, include those on the perfect crystal, and the semilocal search for the defect's structures."]}}